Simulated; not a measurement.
{"material": "amorphous SiO₂/largely crystalline HfO₂ with an oxide layer of 75% Gd and 25% Ba", "family": "dipole layers between amorphous silica and largely crystalline hafnia", "design": {"dopant": "Ba", "codopant": "Gd", "share": 75}, "added_cations_1e14_per_cm2": {"Ba": 1.81, "Gd": 5.44}, "method": "Learned potentials made this structure. NEP89 quenched the two films, and PET-MAD relaxed them, and then, with every mass set to 25 u, melted the middle of the stack at 5000 K, held it at 3200 K for 4.5 ps, cooled it to 1400 K in 9 ps and then to 100 K, and relaxed it. r²SCAN in VASP at 420 eV (PAW, Γ point, dipole correction) then relaxed it for up to 12 steps, towards 0.12 eV/Å. Atoms tagged 0 stayed where the potentials put them, and those tagged 2 moved as one body. A threshold shift is the vacuum step of a blank, which is the same stack with a layer of HfO₂, less this stack's. The learned potential is poor for open 4f shells, so it melted Y in place of Gd, and only the DFT relaxation tells the two apart. There Gd is trivalent, with its 4f electrons held in the core, so their levels are left out of the gap. Our DFT code has no PAW file of Eu, Gd or Yb with 4f in the core, so VASP calculated these cells. The undoped ones are our DFT code's.", "check_against_measurements": "This method missed its check: for six elements, differences between mean shifts were 0.32 V off, where 0.25 was allowed and predicting no change gives 0.44. That supports a large change's direction, and not its size. The other quantities are unchecked. No measured shift was compared for Ba. Measured with Gd alone, in other stacks: about −0.35 V from a cap of unknown dose, though +0.11 V without the gate's silicon overlayer (Caraveo-Frescas et al., Applied Physics Letters, 2012).", "limits": "There is no silicon channel, gate metal or fixed charge, and the layer was put at the interface by hand. The potentials have no explicit long-range electrostatics. PET-MAD's energies favour large dipoles more than r²SCAN's do, so it probably exaggerates differences between layers. The slab's free faces can set its gap. The melt's height is fixed by an assumed volume for each oxide, which the added thickness mostly repeats.", "note": "This is one small glass. Its step scatters from glass to glass by 0.6 to 1.2 V, depending on the layer, so only the mean of many is a prediction. A state's shares are of its weight inside VASP's PAW spheres, and another division would give other shares.", "zero_of_the_shifts": "The blank only adds HfO₂ to HfO₂, which should shift nothing, yet its vacuum step lies 0.26 ± 0.05 V from that of the stack with no layer, for an unknown cause. So the zero of these shifts is unsure by about that much, and those from the blank were mostly more negative than the measured ones.", "threshold_shift_of_all_cells_V": {"mean": -0.857, "standard_error": 0.074, "cells": 128, "mean_from_the_stack_with_no_layer": -0.592}, "r2SCAN": {"vacuum_step_hafnia_less_silica_eV": -0.48, "slab_gap_eV": 4.119, "highest_filled_state_shares": {"Si": 0.0, "O": 0.88, "Hf": 0.12, "Gd": 0.01, "Ba": 0.0}, "lowest_empty_state_shares": {"Si": 0.03, "O": 0.24, "Hf": 0.3, "Gd": 0.4, "Ba": 0.03}, "threshold_shift_V": -0.768, "largest_force_left_eV_per_angstrom": 0.164, "dopants": {"Ba": {"effective_coordination_number": 6.22, "oxygen_bond_angstrom": 2.811, "share_of_its_oxygens_on_Si": 0.67, "share_of_its_oxygens_on_Hf": 0.33}, "Gd": {"effective_coordination_number": 5.44, "oxygen_bond_angstrom": 2.308, "share_of_its_oxygens_on_Si": 0.48, "share_of_its_oxygens_on_Hf": 0.6}}, "Si_O_Si_bridges": 41, "oxygens_on_one_Si": 14, "O_O_bonds": 0}, "structure_from_the_learned_potentials": {"cell_angstrom": [10.5, 10.5, 29.0], "elements": "Si O O O O O O Si O Si O O Si O Si Si O O O O O O O Si O Si Si Si O Si O O Si O Si O O O Si Si O O O O O O Si Si O O O O O O Si Si O O O O O Si Si O O O O Si O Si O Si Hf O O Hf O O Hf Hf Hf O O Hf O O Hf O O O O O O Hf Hf O O Hf O O O O O O O O Hf O O Hf O O Hf Hf O O Hf O O O O O O Hf O Hf O O O Hf O O O Hf Hf Hf Hf O O O O O Hf Hf O Gd O O O O Gd O O O O Gd Gd Ba Ba Gd O O Gd", "tags": "1110101010101110100110010101011000111110100101100001110011010011010000012111122211122211212122121112111211122212212212112221211112122121212122221111111111111111111", "positions_angstrom": [[7.584, 2.36, 10.703], [2.518, 10.119, 11.317], [7.823, 5.396, 13.993], [4.388, 4.452, 5.986], [0.764, 8.271, 11.956], [7.135, 4.186, 5.919], [1.105, 2.216, 11.952], [8.097, 5.47, 6.294], [3.694, 7.022, 13.531], [2.338, 1.19, 5.73], [6.598, 1.42, 9.726], [5.652, 2.505, 7.363], [5.096, 8.146, 9.576], [7.554, 6.299, 9.973], [4.887, 4.288, 16.84], [0.326, 8.301, 8.355], [8.414, 7.941, 11.749], [5.387, 7.601, 7.964], [7.51, 8.94, 6.897], [7.754, 10.43, 11.926], [10.411, 6.275, 13.531], [2.685, 3.723, 7.698], [7.8, 0.941, 7.488], [0.238, 1.742, 10.694], [9.202, 10.196, 5.342], [3.689, 0.361, 10.446], [0.176, 9.542, 5.673], [0.601, 6.611, 12.087], [9.549, 5.746, 5.594], [9.076, 6.224, 14.584], [10.09, 6.157, 10.905], [5.148, 8.707, 5.702], [6.307, 1.23, 8.135], [0.181, 9.492, 7.287], [1.218, 9.367, 10.815], [9.613, 5.616, 16.031], [9.468, 8.106, 9.26], [4.351, 7.086, 10.686], [7.368, 5.026, 9.007], [5.132, 10.328, 5.958], [6.967, 2.572, 12.206], [1.743, 5.409, 5.758], [5.978, 4.854, 8.2], [0.913, 2.421, 9.349], [0.517, 6.892, 7.565], [3.357, 1.588, 9.398], [3.716, 6.324, 12.065], [0.481, 6.482, 5.991], [0.49, 7.967, 5.205], [2.345, 2.781, 5.273], [3.814, 0.568, 5.413], [6.534, 8.65, 10.154], [4.266, 9.554, 9.657], [9.165, 2.075, 10.748], [2.765, 4.144, 6.128], [6.256, 7.944, 6.633], [7.533, 3.787, 9.966], [2.07, 5.942, 11.845], [8.501, 5.274, 7.87], [4.355, 1.196, 11.636], [6.557, 0.323, 5.295], [7.849, 10.387, 6.226], [7.125, 8.967, 11.638], [1.5, 8.6, 9.415], [1.267, 0.123, 5.101], [0.135, 0.063, 10.678], [5.297, 0.058, 7.584], [2.272, 2.344, 8.444], [1.971, 1.234, 7.314], [5.749, 4.013, 6.809], [7.004, 6.656, 6.014], [8.869, 7.122, 10.404], [10.063, 2.274, 23.464], [5.59, 1.185, 17.87], [2.064, 6.159, 18.003], [6.552, 5.758, 19.547], [7.11, 0.495, 20.052], [3.665, 4.022, 23.891], [2.222, 7.521, 22.369], [4.813, 5.77, 23.457], [0.986, 5.82, 19.657], [5.176, 7.161, 18.964], [10.254, 7.553, 19.265], [10.061, 5.773, 23.473], [6.063, 5.772, 21.872], [6.105, 0.52, 23.838], [9.004, 4.085, 17.452], [1.734, 1.944, 18.123], [8.913, 7.524, 23.899], [2.011, 0.59, 20.272], [8.916, 0.53, 23.899], [10.21, 4.184, 19.042], [8.914, 4.021, 23.894], [4.811, 9.268, 23.463], [6.273, 9.101, 19.641], [0.812, 9.266, 21.887], [3.692, 3.159, 16.777], [0.768, 2.375, 19.777], [7.358, 7.518, 20.294], [0.856, 4.024, 23.837], [2.149, 7.542, 20.238], [8.57, 7.727, 15.038], [7.212, 4.0, 20.298], [3.34, 9.27, 22.075], [3.318, 8.182, 16.504], [4.373, 9.549, 19.194], [1.604, 9.619, 16.316], [8.592, 2.274, 22.075], [0.856, 0.523, 23.837], [7.478, 7.523, 22.365], [2.064, 3.822, 14.658], [3.664, 7.521, 23.89], [10.063, 9.272, 23.474], [6.187, 2.37, 19.549], [8.591, 9.275, 22.088], [3.337, 5.771, 22.074], [5.057, 1.592, 15.968], [0.819, 2.272, 21.882], [5.463, 4.36, 18.377], [2.004, 9.437, 18.343], [0.811, 5.776, 21.885], [3.343, 2.27, 22.08], [6.105, 4.028, 23.837], [3.483, 0.819, 18.649], [3.665, 0.519, 23.893], [0.593, 9.391, 19.754], [4.274, 2.174, 19.774], [6.229, 0.256, 15.106], [1.9, 4.043, 20.269], [7.479, 0.524, 22.371], [9.993, 0.621, 19.606], [8.59, 5.774, 22.084], [6.104, 7.518, 23.833], [3.336, 7.752, 18.479], [7.476, 4.024, 22.365], [1.656, 2.433, 16.066], [4.811, 2.271, 23.47], [1.029, 8.118, 15.244], [6.065, 2.278, 21.887], [7.926, 5.807, 18.099], [0.855, 7.523, 23.847], [6.066, 9.267, 21.88], [2.227, 4.021, 22.365], [2.228, 0.52, 22.366], [4.396, 4.824, 12.306], [2.927, 3.039, 12.774], [5.97, 8.864, 12.756], [10.261, 2.869, 16.515], [3.298, 0.604, 16.478], [7.88, 2.579, 18.102], [8.505, 0.501, 17.984], [10.153, 9.64, 17.228], [7.429, 9.064, 17.968], [6.068, 3.524, 15.912], [1.068, 0.716, 15.171], [2.433, 6.369, 15.357], [5.934, 0.666, 12.968], [5.752, 8.036, 15.17], [9.76, 9.78, 13.687], [6.143, 4.093, 13.618], [4.668, 2.336, 14.011], [4.49, 5.657, 16.088], [9.082, 7.635, 17.309]]}, "structure_after_r2SCAN": {"cell_angstrom": [10.5, 10.5, 29.0], "elements": "Si O O O O O O Si O Si O O Si O Si Si O O O O O O O Si O Si Si Si O Si O O Si O Si O O O Si Si O O O O O O Si Si O O O O O O Si Si O O O O O Si Si O O O O Si O Si O Si Hf O O Hf O O Hf Hf Hf O O Hf O O Hf O O O O O O Hf Hf O O Hf O O O O O O O O Hf O O Hf O O Hf Hf O O Hf O O O O O O Hf O Hf O O O Hf O O O Hf Hf Hf Hf O O O O O Hf Hf O Gd O O O O Gd O O O O Gd Gd Ba Ba Gd O O Gd", "tags": "1110101010101110100110010101011000111110100101100001110011010011010000012111122211122211212122121112111211122212212212112221211112122121212122221111111111111111111", "positions_angstrom": [[7.685, 2.333, 10.624], [2.625, 10.131, 11.289], [8.158, 5.587, 13.888], [4.388, 4.452, 5.986], [0.872, 8.316, 11.852], [7.135, 4.186, 5.919], [1.202, 2.262, 11.921], [8.097, 5.47, 6.294], [3.811, 7.141, 13.329], [2.338, 1.19, 5.73], [6.614, 1.387, 9.73], [5.652, 2.505, 7.363], [5.215, 8.223, 9.537], [7.612, 6.217, 10.039], [5.382, 4.585, 16.603], [0.326, 8.301, 8.355], [8.515, 7.959, 11.713], [5.387, 7.601, 7.964], [7.51, 8.94, 6.897], [7.934, 10.502, 11.768], [10.757, 6.341, 13.406], [2.685, 3.723, 7.698], [7.8, 0.941, 7.488], [0.326, 1.788, 10.676], [9.202, 10.196, 5.342], [3.768, 0.429, 10.447], [0.176, 9.542, 5.673], [0.796, 6.657, 11.921], [9.549, 5.746, 5.594], [9.436, 6.405, 14.422], [10.198, 6.167, 10.83], [5.148, 8.707, 5.702], [6.307, 1.23, 8.135], [0.181, 9.492, 7.287], [1.331, 9.411, 10.735], [10.107, 5.825, 15.817], [9.475, 8.103, 9.243], [4.484, 7.154, 10.564], [7.38, 5.01, 8.995], [5.132, 10.328, 5.958], [7.113, 2.675, 12.107], [1.743, 5.409, 5.758], [5.978, 4.854, 8.2], [0.927, 2.48, 9.32], [0.517, 6.892, 7.565], [3.381, 1.612, 9.377], [3.855, 6.397, 11.906], [0.481, 6.482, 5.991], [0.49, 7.967, 5.205], [2.345, 2.781, 5.273], [3.814, 0.568, 5.413], [6.699, 8.675, 10.047], [4.432, 9.653, 9.7], [9.26, 2.092, 10.721], [2.765, 4.144, 6.128], [6.256, 7.944, 6.633], [7.631, 3.681, 9.772], [2.242, 6.001, 11.589], [8.501, 5.274, 7.87], [4.373, 1.327, 11.622], [6.557, 0.323, 5.295], [7.849, 10.387, 6.226], [7.286, 9.038, 11.532], [1.56, 8.629, 9.34], [1.267, 0.123, 5.101], [0.258, 0.112, 10.619], [5.297, 0.058, 7.584], [2.272, 2.344, 8.444], [1.971, 1.234, 7.314], [5.749, 4.013, 6.809], [7.004, 6.656, 6.014], [8.928, 7.094, 10.395], [10.706, 2.725, 23.132], [6.149, 1.52, 17.66], [2.637, 6.55, 17.689], [7.117, 6.2, 19.249], [7.731, 0.935, 19.756], [4.308, 4.474, 23.559], [2.866, 7.973, 22.037], [5.457, 6.222, 23.125], [1.613, 6.267, 19.388], [5.813, 7.582, 18.485], [10.915, 7.989, 19.037], [10.704, 6.224, 23.141], [6.706, 6.223, 21.54], [6.748, 0.972, 23.506], [9.553, 4.465, 17.282], [2.33, 2.319, 17.916], [9.556, 7.976, 23.567], [2.622, 0.975, 19.98], [9.56, 0.981, 23.567], [10.816, 4.618, 18.813], [9.557, 4.473, 23.562], [5.455, 9.72, 23.131], [6.894, 9.561, 19.303], [1.456, 9.718, 21.555], [4.194, 3.459, 16.589], [1.352, 2.865, 19.499], [7.92, 7.965, 19.968], [1.499, 4.476, 23.505], [2.86, 7.887, 19.93], [8.983, 7.939, 14.816], [7.802, 4.453, 19.986], [3.984, 9.721, 21.743], [3.806, 8.53, 16.191], [4.973, 9.917, 18.915], [2.145, 9.9, 16.093], [9.235, 2.726, 21.743], [1.5, 0.975, 23.505], [8.121, 7.975, 22.034], [2.398, 4.086, 14.544], [4.308, 7.973, 23.558], [10.707, 9.724, 23.142], [6.75, 2.808, 19.295], [9.234, 9.727, 21.756], [3.98, 6.223, 21.742], [5.569, 1.874, 15.787], [1.463, 2.724, 21.55], [6.009, 4.779, 18.102], [2.634, 9.82, 18.08], [1.454, 6.228, 21.553], [3.987, 2.722, 21.748], [6.749, 4.48, 23.506], [4.066, 1.2, 18.416], [4.309, 0.971, 23.562], [1.174, 9.902, 19.434], [4.844, 2.6, 19.481], [6.708, 0.519, 14.923], [2.536, 4.493, 19.958], [8.122, 0.976, 22.039], [10.597, 1.134, 19.388], [9.233, 6.226, 21.752], [6.748, 7.969, 23.501], [3.943, 8.166, 18.191], [8.119, 4.476, 22.033], [2.148, 2.656, 15.912], [5.455, 2.723, 23.138], [1.272, 8.332, 15.311], [6.709, 2.729, 21.555], [8.54, 6.215, 17.87], [1.498, 7.975, 23.515], [6.709, 9.719, 21.548], [2.87, 4.472, 22.033], [2.871, 0.972, 22.034], [4.566, 4.922, 12.122], [3.134, 3.14, 12.647], [6.12, 8.966, 12.64], [10.732, 3.014, 16.494], [3.803, 0.944, 16.27], [8.33, 3.046, 17.839], [9.119, 1.004, 17.723], [10.816, 10.091, 17.16], [8.065, 9.508, 17.652], [6.536, 3.765, 15.683], [1.602, 0.977, 14.922], [2.755, 6.549, 15.241], [6.093, 0.773, 12.842], [6.239, 8.187, 15.102], [10.063, 10.074, 13.542], [6.382, 4.347, 13.459], [4.944, 2.542, 13.9], [4.981, 5.879, 15.721], [9.756, 8.049, 17.046]]}, "run_times": ["melt and quench of 2 cells with the learned potential PET-MAD, 64 runs (163 atoms): 2,073 to 5,103 s each on 4 vCPUs (AMD EPYC, Intel Xeon).", "r²SCAN relaxation in VASP, 128 runs (163 atoms): 1,079 to 4,768 s each on 16 vCPUs (AMD EPYC, Intel Xeon).", "HSE06 single point in VASP, 4 runs (163 atoms): 1,829 to 2,457 s each on 16 vCPUs (AMD EPYC, Intel Xeon)."]}